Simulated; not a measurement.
{"formula": "WMn8Ru3", "space_group": "P3m1", "property": "orbital make-up of the electronic states", "method": {"name": "r²SCAN, with Löwdin's projections of the states", "program": "our DFT code", "known_error": "In our tests on 61 crystals, our DFT code and VASP agreed within 0.05 eV on a centre and 1 point on a share nine times in ten, but another choice of orbitals often changes a share by 10 to 60% of itself, and typically moves a centre by 0.1 eV, or by 0.3 for an early metal's d and 0.7 for a metal's p."}, "notes": ["Our DFT code projects the states on free atoms' orbitals, made orthogonal by Löwdin's method, and our own script averages over energy, so counts and shares are approximate.", "A shell's centre is the mean energy of the middle 80% of its filled states, over all its element's atoms, and its marks are the means around their 10% and 90% points. Its count includes its share of the bonds, so a formally empty shell has one too.", "Energies are from the Fermi level, and states are counted down to −12 eV, or −17 for W 5d. A shell may have gaps between its marks, so its centre is a mean and needn't be a level. Weight in a distant band can pull a mark far out, and the centre too.", "Densities of states are of both spins, and are converged to about 5%, except beside narrow peaks and in dips. Those at the Fermi level are averaged over about 0.1 eV, so beside a steep edge they take in its tail.", "The rest of the states lies in shells that aren't named, such as most elements' outer s, or in no orbital, as between the atoms. Most metals' empty p shells aren't projected on, so their neighbours' counts and shares take in part of that weight.", "These states are calculated without spin–orbit coupling, which would split W 5d.", "The remaining notes are on the crystal's structure and ground state.", "A non-collinear magnetic order, of which none was calculated, may be lower.", "r²SCAN can give a metal moments that are too large, or that the real one lacks, and can choose the wrong order."], "caution": "The crystal's structure or ground state is in some doubt; see the notes after the results.", "structure": {"cell": {"a": 4.783, "c": 7.766}, "sites": [["W", "1a", 0, 0, 0], ["Mn", "1b", "1/3", "2/3", 0.0696], ["Mn", "1b", "1/3", "2/3", 0.5704], ["Mn", "3d", 0.1598, 0.8402, 0.321], ["Mn", "3d", 0.5075, 0.4925, 0.8174], ["Ru", "1a", 0, 0, 0.6454], ["Ru", "1c", "2/3", "1/3", 0.1357], ["Ru", "1c", "2/3", "1/3", 0.4989]], "relaxed_in": "r²SCAN", "starting_structure": "a calculated one from the Alexandria database"}, "values": {"filled_shells": {"W 5d": {"electrons_per_atom": 5.1, "centre_eV": -2.7, "lower_mark_eV": -5.0, "upper_mark_eV": -0.6}, "Mn 3d": {"electrons_per_atom": 5.7, "centre_eV": -2.85, "lower_mark_eV": -4.7, "upper_mark_eV": -0.8}, "Ru 4d": {"electrons_per_atom": 7.4, "centre_eV": -2.71, "lower_mark_eV": -4.8, "upper_mark_eV": -0.8}}, "states_at_the_fermi_level_per_eV_per_atom": 0.79, "mean_states_per_eV_per_atom_in_ranges_from_the_fermi_level": {"−1.5 to 0 eV": 1.03, "−0.3 to 0 eV": 0.71, "0 to 0.3 eV": 0.82, "0 to 1.5 eV": 0.98}, "shares_at_the_fermi_level_percent": {"Mn 3d": 54, "Ru 4d": 27, "W 5d": 11, "the rest": 8}, "states_at_the_fermi_level_per_eV_per_atom_of_its_element": {"W 5d": 1.04, "Mn 3d": 0.64, "Ru 4d": 0.83}}, "ground_state": {"method": "r²SCAN", "program": "our DFT code", "energy_above_hull_meV_per_atom": 227, "magnetic_order": "antiferromagnetic"}, "notes_on_the_results": {"notes": ["Within 1.5 eV of the Fermi level the density of states, per eV and atom and averaged over about 0.1 eV, is highest (1.43) at −1.30 eV. Within 1.5 eV of the Fermi level it is lowest (0.71) at −0.20 eV.", "The remaining notes are on the crystal's structure and ground state.", "In its magnetic order, a distortion strains the crystal by up to 0.8% and shifts atoms by up to 0.08 Å, which is averaged out in the structure that is given."]}, "run_times": {"this_property": ["Our DFT code, r²SCAN single point with density of states (24 atoms, 200 k-points, 1,008-point k-mesh for the density of states, spin-polarised): 15 min on 16 vCPUs (AMD EPYC)."]}}